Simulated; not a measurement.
{"formula": "Pt9Cu2Au", "space_group": "P4/mmm", "property": "electric field gradients and quadrupole couplings", "method": {"name": "r²SCAN", "program": "dft", "known_error": "These runs use's own PAW data, which differ from the ground state's."}, "notes": ["The gradients are for atoms at rest. Vzz is the tensor's principal value of largest size. A coupling is the size of eQVzz/h, for the isotope's tabulated quadrupole moment Q (Stone, IAEA, INDC(NDS)-0833, 2021). A site's number counts its element's sites in the structure's order.", "Spin–orbit coupling is left out, which can move the gradients at and beside Pt and Au. In our tests it moved some heavy elements' by next to nothing, and Bi's in Bi₂Se₃ by over half."], "values": {"sites": {"Pt1": {"Vzz_1e21_V_per_m2": 5.43, "asymmetry": 0.0}, "Pt2": {"Vzz_1e21_V_per_m2": -3.23, "asymmetry": 0.49}, "Pt3": {"Vzz_1e21_V_per_m2": -3.26, "asymmetry": 0.0}, "Pt4": {"Vzz_1e21_V_per_m2": null}, "Cu": {"Vzz_1e21_V_per_m2": null}, "Au": {"Vzz_1e21_V_per_m2": 2.48, "asymmetry": 0.0, "Vzz_axis": "along c", "isotope": "197Au", "quadrupole_coupling_size_MHz": 32.8, "highest_NQR_line_MHz": 16.4}}}, "structure": {"cell": {"a": 3.903, "c": 11.719}, "sites": [["Pt", "1a", 0, 0, 0], ["Pt", "2e", 0, 0.5, 0.5], ["Pt", "2g", 0, 0, 0.338], ["Pt", "4i", 0, 0.5, 0.1759], ["Cu", "2h", 0.5, 0.5, 0.3367], ["Au", "1c", 0.5, 0.5, 0]], "relaxed_in": "r²SCAN", "starting_structure": "a calculated one from the Alexandria database"}, "ground_state": {"method": "r²SCAN", "program": "dft", "energy_above_hull_meV_per_atom": 25, "magnetic_order": "none"}, "notes_on_the_results": {"notes": ["In 10²¹ V/m², Vzz comes out as −0.41 (asymmetry 0.55) at Pt4 and +0.17 (asymmetry 0.00) at Cu. That isn't given as a value, since it changes much with the k-points.", "By Löwdin's projections in the DFT code, Au's d orbitals hold 9.66 electrons, and dxy + dx²−y² − (dxz + dyz)/2 − dz² is −0.01, with z along the axis of Vzz. These counts move charge from anions to cations, so they compare only between sites with like neighbours, and to about 0.03 electron. A positive imbalance makes Vzz more positive, but uneven p orbitals, which aren't counted, often outweigh it.", "The gradient at Pt1, Pt2 and Pt3 is what is left of large parts that cancel.", "The gradient at Au is less sure than the known error says. Those of linear gold(I) were 11 to 38% too small, and those of square-planar gold(III) up to 1.9 mm/s off, most of all where the measured one is near zero.", "At Pt1, Pt2 and Pt3, a coarser mesh of k-points may change the gradient by up to a quarter, or by 0.04 × 10²¹ V/m² where it is small.", "We haven't compared a gradient at Pt1, Pt2 and Pt3 with measurement, so the known error doesn't cover it."]}, "run_times": {"this_property": ["r²SCAN single point with electric field gradients (12 atoms, 1,024 k-points): 1.7 min on 4 vCPUs (Intel Xeon).", "r²SCAN single point with electric field gradients on a coarser k-mesh as a check (12 atoms, 486 k-points): 41 s on 4 vCPUs (Intel Xeon).", "r²SCAN single point (12 atoms, 486 k-points): 61 s on 4 vCPUs (Intel Xeon).", "Together these used 14 vCPU-minutes."]}}